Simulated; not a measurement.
{"formula": "ScAlB4", "space_group": "Pbam", "property": "orbital make-up of the electronic states", "method": {"name": "r²SCAN, with Löwdin's projections of the states", "program": "our DFT code", "known_error": "In our tests on 61 crystals, our DFT code and VASP agreed within 0.05 eV on a centre and 1 point on a share nine times in ten, but another choice of orbitals often changes a share by 10 to 60% of itself, and typically moves a centre by 0.1 eV, or by 0.3 for an early metal's d and 0.7 for a metal's p."}, "notes": ["Our DFT code projects the states on free atoms' orbitals, made orthogonal by Löwdin's method, and our own script averages over energy, so counts and shares are approximate.", "A shell's centre is the mean energy of the middle 80% of its filled states, over all its element's atoms, and its marks are the means around their 10% and 90% points. Its count includes its share of the bonds, so a formally empty shell has one too.", "Energies are from the Fermi level, and states are counted down to −17 eV. A shell may have gaps between its marks, so its centre is a mean and needn't be a level. Weight in a distant band can pull a mark far out, and the centre too.", "Densities of states are of both spins, and are converged to about 5%, except beside narrow peaks and in dips. Those at the Fermi level are averaged over about 0.1 eV, so beside a steep edge they take in its tail.", "The rest of the states lies in shells that aren't named, such as most elements' outer s, or in no orbital, as between the atoms. Most metals' empty p shells aren't projected on, so their neighbours' counts and shares take in part of that weight.", "The d shell of Sc is wide enough to take in part of the neighbours' states, so its weight in the filled states and at the Fermi level can be too high."], "structure": {"cell": {"a": 5.827, "b": 11.287, "c": 3.407}, "sites": [["Sc", "4g", 0.1323, 0.1502, 0], ["Al", "4g", 0.1396, 0.4098, 0], ["B", "4h", 0.0232, 0.6948, 0.5], ["B", "4h", 0.1163, 0.5487, 0.5], ["B", "4h", 0.1309, 0.9694, 0.5], ["B", "4h", 0.2056, 0.8126, 0.5]], "relaxed_in": "r²SCAN", "starting_structure": "a calculated one from the Open Quantum Materials Database"}, "values": {"filled_shells": {"Sc 3d": {"electrons_per_atom": 1.8, "centre_eV": -3.54, "lower_mark_eV": -8.8, "upper_mark_eV": -0.5}, "Al 3p": {"electrons_per_atom": 1.6, "centre_eV": -7.43, "lower_mark_eV": -13.4, "upper_mark_eV": -2.6}, "B 2p": {"electrons_per_atom": 2.7, "centre_eV": -5.16, "lower_mark_eV": -10.3, "upper_mark_eV": -1.9}}, "states_at_the_fermi_level_per_eV_per_atom": 0.16, "mean_states_per_eV_per_atom_in_ranges_from_the_fermi_level": {"−1.5 to 0 eV": 0.14, "−0.3 to 0 eV": 0.15, "0 to 0.3 eV": 0.13, "0 to 1.5 eV": 0.2}, "shares_at_the_fermi_level_percent": {"Sc 3d": 45, "B 2p": 39, "Al 3p": 5, "the rest": 11}, "states_at_the_fermi_level_per_eV_per_atom_of_its_element": {"Sc 3d": 0.42, "Al 3p": 0.047, "B 2p": 0.09}}, "ground_state": {"method": "r²SCAN", "program": "our DFT code", "energy_above_hull_meV_per_atom": 0, "magnetic_order": "none"}, "notes_on_the_results": {"notes": ["Within 1.5 eV of the Fermi level the density of states, per eV and atom and averaged over about 0.1 eV, is highest (0.31) at the upper end of that range. Within 1.5 eV of the Fermi level it is lowest (0.11) at −1.10 eV."]}, "run_times": {"this_property": ["Our DFT code, r²SCAN single point with density of states (24 atoms, 240 k-points, 1,254-point k-mesh for the density of states): 36 s on 16 vCPUs (AMD EPYC)."]}}